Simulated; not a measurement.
{"formula": "Fe", "space_group": "Im-3m", "property": "relaxed structure and ground state", "method": {"name": "r²SCAN+rVV10", "program": "dft", "in_general": "The crystal is relaxed with density functional theory in a plane-wave PAW code, using r²SCAN+rVV10, with spin. That is r²SCAN, a meta-GGA functional, with the nonlocal rVV10 term for dispersion forces. DFT starts from a learned potential's guess (PET-MAD or PET-OMat) where that lies near the starting structure, and from the starting structure too where the guess goes far. A few collinear magnetic orders are tried wherever a moment survives, and the relaxation keeps the starting symmetry unless such an order lowers it. All this is at 0 K, for perfectly ordered crystals, without zero-point energy, spin–orbit coupling or a Hubbard U.", "caveats": ["In our tests, without rVV10, r²SCAN made most magnetic metals' net moments too large, a few by over half. A weak moment can be several times too large, and even a large one may not be real."]}, "notes": ["In our tests, without rVV10, r²SCAN made most magnetic metals' net moments too large, a few by over half. A weak moment can be several times too large, and even a large one may not be real."], "structure": {"cell": {"a": 2.857}, "sites": [["Fe", "2a", 0, 0, 0]], "relaxed_in": "r²SCAN+rVV10", "starting_structure": "a measured one from the Crystallography Open Database", "before_relaxation": {"space_group": "Im-3m", "cell": {"a": 2.865}, "sites": [["Fe", "2a", 0, 0, 0]]}}, "values": {"volume_Å3_per_atom": 11.66, "density_g_per_cm3": 7.96, "formation_energy_eV_per_atom": 0.0, "cohesive_energy_eV_per_atom": 4.92, "band_gap_eV": 0.0, "magnetic_order": "ferromagnetic", "net_spin_moment_μB_per_formula_unit": 2.64, "largest_atomic_spin_moment_μB": 2.8}, "measured": ["Measured at 298 K: a = 2.865 Å (Zhang and Guyot, Physics and Chemistry of Minerals, 1999; COD 9006587). The relaxed volume is 0.8% smaller."], "notes_on_the_results": {"notes": ["Relaxed Fe: space group Im-3m, 1 atom in the primitive cell, 11.66 Å³ per atom, 7.96 g/cm³", "Neighbours: Fe has 14 Fe (8 at 2.47 and 6 at 2.86 Å).", "Formation energy: 0.000 eV per atom, from ferromagnetic bcc Fe (space group Im-3m).", "Magnetism: ferromagnetic, with a net moment of 2.64 μB per formula unit (μ₀M = 2.644 T). The moments within atomic spheres, whose radii are about 0.4 of each atom's shortest bond and so grow with it, are Fe 2.80 μB.", "This is the lowest state found from seven collinear starts. On the structure relaxed from parallel spins, rougher runs with fewer k-points give the states these energies in meV per Fe, by the share of Fe–Fe pairs that are opposed: parallel, 0; 1/4 at 2.47 Å and 1/3 at 2.86 Å, +156; half at 2.47 Å and 1/3 at 2.86 Å, +265; half at 2.47 Å and all at 2.86 Å, +340; half at 2.47 Å and 2/3 at 2.86 Å, +363; all at 2.47 Å and none at 2.86 Å, +735. One opposed order ends in a cell of another shape, which differs from this one by a strain of up to 19%, and lies 319 meV per Fe above this state. That isn't a coupling of the spins, so the list's differences are counted instead. An order that turns over less often, as with two layers up and two down, or unevenly, as with one spin in four, lies closer to parallel spins, at +139 meV per Fe with the full k-points, but isn't counted as the best other state. The list leaves out the state without moments, which lies at +1215.", "Band gap (r²SCAN+rVV10): none, so it is a metal. The density of states at the Fermi level, averaged over about 0.1 eV, is 0.72 per eV per atom. Its spin polarisation is 65%, in favour of the minority spin."]}, "run_times": {"this_calculation": ["r²SCAN+rVV10 single point, 11 runs: from 2 s (1 atom, 17×17×17 k-mesh, light settings) to 15 s (4 atoms, 2,000 k-points, spin-polarised, light settings) on 4 vCPUs, summing to 74 s.", "r²SCAN+rVV10 relaxation, 2 runs (1 atom, spin-polarised): 18 s (27×27×27 k-mesh, 4 steps) and 23 s (20×20×20 k-mesh, 7 steps) on 4 vCPUs.", "r²SCAN+rVV10 relaxation, 5 runs (spin-polarised): from 35 s (2 atoms, 4,000 k-points, 14 steps) to 2.7 min (4 atoms, 810 k-points, 10 steps) on 16 vCPUs, summing to 5.4 min.", "r²SCAN+rVV10 single point with band energies (1 atom, 27×27×27 k-mesh, bands at 514 k-points, spin-polarised): 14 s on 4 vCPUs (Intel Xeon).", "Together these used 96 vCPU-minutes."]}}